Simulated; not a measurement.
{"formula": "LaNiCuIn5", "space_group": "Imm2", "property": "optical response and colour of a metal", "method": {"name": "r²SCAN", "program": "dft", "known_error": "In our tests on 21 metals, its reflectance near 633 nm missed the measured one by 4 percentage points in the median, but by 19 to 28 in copper, TiN and AuAl₂, and in an earlier test by 38 in VN."}, "notes": ["The spectrum is that of independent particles, without local fields or spin–orbit coupling. The free electrons' damping isn't calculated, but taken as 0.1 eV. The transitions between bands are smeared by 0.1 eV, and their lifetimes, which would smooth peaks and dips, are left out.", "A reflectance is a flat surface's at normal incidence, and the colour is that of its mirror reflection in daylight. They and ε are means over polarisations. The film is free-standing and has that mean ε, and the sunlight is AM1.5G. The sphere is far smaller than the wavelength, and a value for a range is a mean over photon energy. The dip is the lowest clear local minimum from 390 to 750 nm, and its place is only rough.", "r²SCAN misplaces the f levels of La, so the transitions from or to them are unreliable.", "The lowest plasmon is taken as the first energy at which ε₁ rises through zero with an ε₂ under 2, or under 5 if that zero is sharp. The strongest peak of energy loss can lie far higher. Over 8 eV ε₁ often grazes zero, so the plasmon can be many eV wide, and another zero could have counted. Its energy hasn't been tested against measurement."], "values": {"unscreened_plasma_energy_of_free_electrons_eV": 4.17, "least_unscreened_plasma_energy_over_polarisations_eV": 3.65, "polarisation_of_plasmon_and_onset": "along a", "lowest_plasmon_eV": 11.92, "interband_onset_eV": null, "reflectance_percent": {"450 nm": 61, "550 nm": 60, "633 nm": 61, "650 nm": 62}, "permittivity_at_633_nm": {"ε1": -4.6, "ε2": 26}, "dip_in_reflectance": {"wavelength_nm": 490, "reflectance_percent": 58}, "interband_ε2": {"0.5 eV": 63, "0.75 eV": 38, "1 eV": 38, "1.25 eV": 38, "1.5 eV": 37, "2 eV": 25, "3 eV": 18, "5 eV": 6.5}, "plasmonic_quality_−ε1/ε2_at_633_nm": 0.18, "colour_CIELAB": {"L*": 82, "a*": 1, "b*": 0, "C*": 1}, "sunlight_absorbed_by_an_opaque_piece_percent": 37, "daylight_through_a_10_nm_film_percent": 18, "width_of_hyperbolic_range_eV": 0.0, "absorption_of_a_small_sphere_in_water_um2_per_um3": {"400 to 700 nm": 12, "700 to 1350 nm": 3.8}, "mean_interband_ε2_from_800_to_2500_nm": 40}, "structure": {"cell": {"a": 4.319, "b": 7.728, "c": 10.467}, "sites": [["La", "2a", 0, 0, 0], ["Ni", "2b", 0, 0.5, 0.2417], ["Cu", "2b", 0, 0.5, 0.7496], ["In", "2b", 0, 0.5, -0.0012], ["In", "4d", 0, 0.1917, 0.657], ["In", "4d", 0, 0.2009, 0.3478]], "relaxed_in": "r²SCAN", "starting_structure": "a calculated one from the Open Quantum Materials Database"}, "ground_state": {"method": "r²SCAN", "program": "dft", "energy_above_hull_meV_per_atom": 48, "magnetic_order": "none"}, "notes_on_the_results": {"notes": ["The free electrons' plasma energy is 4.17 eV (4.7 along a, 3.6 along b and 4.0 along c). The plasmon is given for light polarised along a, where the crystal conducts best. That polarisation's ε₁ first rises through zero at 1.31 eV, but with an ε₂ of 32 that is too damped to count as a plasmon. The lowest zero that is sharp, or has little loss, is the plasmon at 11.92 eV.", "For light polarised along a, the ε₂ of the transitions between bands is already over 1 at 0.3 eV, the lowest energy that is looked at, so no onset is given. A clear window, in which it stays under 1 just above the plasmon, is looked for only where the plasmon lies under 5 eV.", "At 633 nm, depending on the polarisation, it reflects 59% along a, 61% along b and 64% along c, a contrast of 4 points by the unrounded values.", "The absorption of a small sphere of it in water has no strong, clear peak between 0.5 and 5 eV, but rises to 70 μm² per μm³ by 5 eV. The sphere's plasmon needs ε₁ near −3.5 and a small ε₂.", "From 0.73 eV to 1.54 eV, ε₁ is negative for one polarisation and positive for another. But to count as hyperbolic it has to be larger in size than ε₂ in both, and no such range is 0.05 eV wide. Within that stretch it comes nearest at 0.81 eV, where ε is −16 + 41i along a, 9.7 + 25i along b and −16 + 49i along c."]}, "run_times": {"this_property": ["r²SCAN single point with independent-particle optics (8 atoms, 360 k-points, 125 bands, k·p interpolation between the k-points): 2.2 min on 4 vCPUs (AMD EPYC)."]}}